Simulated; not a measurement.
{"series": "H₂ splitting across the bonds of amorphous SiOCN with 11% H", "what_changes": "the bond", "about": "These values are gathered from the members' own records, and the series may have further members that aren't given here. A pair of members is compared in the methods that have both. The methods disagree on it if two put it in opposite orders, each by more than any stated margin, and it's otherwise too close to tell if one is within that margin. Signs are counted likewise. A percentage is null where the mean size is within the margin. Agreement between methods doesn't show that they're right.", "quantities": [{"quantity": "the lowest top over the free gas, in eV", "methods_and_checks": ["Plane-wave PAW DFT in VASP 6.6.1, at Γ, in periodic amorphous cells with no surface, which a learned potential quenched or annealed and DFT relaxed. The learned potential PET-MAD searched the bonds, and r²SCAN+rVV10 repeated a few. The other methods are single points at its structures. A molecule H–Y splits across a bond M–X, to give M–Y and X–H. It reacts, with no second one to help it, and energies have no zero-point term. A top is a path's highest saddle, and its barrier counts from the lowest minimum found before it, inside the film. A lowest value is among the few bonds that DFT repeated, and a typical one is a mean over about three near the potential's median. Energies over the free gas include the strain of making room in a cell of fixed volume, which a surface would spare, and which can outweigh the bonds' own energies in a dense film or for a large molecule. At a metal, Y usually ends among several cations, of which M is only one and needn't be the nearest, so a film's different bonds can give much the same products. In a silicate X may have no second Si, so that the reaction there cuts no bridge between two Si. These reactions missed our thin check against measurements: the lowest energies of reaction were about 1.1 eV (530%) too low, the measured ones lay between our lowest and typical ones, and one of three orders was wrong. In small molecules all four functionals put such tops about 0.2 eV (15%) under CCSD(T)'s, so their agreement doesn't bound the error. A typical value is also unsure by about 0.2 eV (11 to 27%), from the choice of bonds. In films with a metal, a harder search moved values by up to 0.4 eV (about half their size), and a large molecule's typical ones by far more."], "members": [{"member": "Si–C", "r²SCAN+rVV10": 1.67, "r²SCAN": 1.77, "rev-vdW-DF2": 1.83, "PBE0-D3(BJ)": 1.62}, {"member": "Si–N", "r²SCAN+rVV10": 1.77, "r²SCAN": 1.86, "rev-vdW-DF2": 1.76, "PBE0-D3(BJ)": 1.72}, {"member": "Si–O", "r²SCAN+rVV10": 1.71, "r²SCAN": 1.8, "rev-vdW-DF2": 1.76, "PBE0-D3(BJ)": 1.63}], "agreement": {"margin": 0.1, "all methods": {"on_each_member's_sign": {"agree": 3, "disagree": 0}, "on_each_pair's_order": {"agree": 0, "disagree": 0, "too_close_to_tell": 3}}, "r²SCAN against r²SCAN+rVV10": {"on_each_member's_sign": {"agree": 3, "disagree": 0}, "on_each_pair's_order": {"agree": 0, "disagree": 0, "too_close_to_tell": 3}, "mean_difference": 0.0933, "mean_absolute_difference_as_percent_of_the_mean_size": 5.4, "mean_absolute_difference_in_changes_between_members_as_percent_of_their_mean_size": null}, "rev-vdW-DF2 against r²SCAN+rVV10": {"on_each_member's_sign": {"agree": 3, "disagree": 0}, "on_each_pair's_order": {"agree": 0, "disagree": 0, "too_close_to_tell": 3}, "mean_difference": 0.0667, "mean_absolute_difference_as_percent_of_the_mean_size": 4.3, "mean_absolute_difference_in_changes_between_members_as_percent_of_their_mean_size": null}, "PBE0-D3(BJ) against r²SCAN+rVV10": {"on_each_member's_sign": {"agree": 3, "disagree": 0}, "on_each_pair's_order": {"agree": 0, "disagree": 0, "too_close_to_tell": 3}, "mean_difference": -0.06, "mean_absolute_difference_as_percent_of_the_mean_size": 3.5, "mean_absolute_difference_in_changes_between_members_as_percent_of_their_mean_size": null}}}, {"quantity": "the barrier at the bond with the lowest top, in eV", "methods_and_checks": ["Plane-wave PAW DFT in VASP 6.6.1, at Γ, in periodic amorphous cells with no surface, which a learned potential quenched or annealed and DFT relaxed. The learned potential PET-MAD searched the bonds, and r²SCAN+rVV10 repeated a few. The other methods are single points at its structures. A molecule H–Y splits across a bond M–X, to give M–Y and X–H. It reacts, with no second one to help it, and energies have no zero-point term. A top is a path's highest saddle, and its barrier counts from the lowest minimum found before it, inside the film. A lowest value is among the few bonds that DFT repeated, and a typical one is a mean over about three near the potential's median. Energies over the free gas include the strain of making room in a cell of fixed volume, which a surface would spare, and which can outweigh the bonds' own energies in a dense film or for a large molecule. At a metal, Y usually ends among several cations, of which M is only one and needn't be the nearest, so a film's different bonds can give much the same products. In a silicate X may have no second Si, so that the reaction there cuts no bridge between two Si. These reactions missed our thin check against measurements: the lowest energies of reaction were about 1.1 eV (530%) too low, the measured ones lay between our lowest and typical ones, and one of three orders was wrong. In small molecules all four functionals put such tops about 0.2 eV (15%) under CCSD(T)'s, so their agreement doesn't bound the error. A typical value is also unsure by about 0.2 eV (11 to 27%), from the choice of bonds. In films with a metal, a harder search moved values by up to 0.4 eV (about half their size), and a large molecule's typical ones by far more."], "members": [{"member": "Si–C", "r²SCAN+rVV10": 1.8, "r²SCAN": 1.79, "rev-vdW-DF2": 1.95, "PBE0-D3(BJ)": 1.78}, {"member": "Si–N", "r²SCAN+rVV10": 1.89, "r²SCAN": 1.9, "rev-vdW-DF2": 1.9, "PBE0-D3(BJ)": 1.88}, {"member": "Si–O", "r²SCAN+rVV10": 1.83, "r²SCAN": 1.83, "rev-vdW-DF2": 1.88, "PBE0-D3(BJ)": 1.79}], "agreement": {"margin": 0.1, "all methods": {"on_each_member's_sign": {"agree": 3, "disagree": 0}, "on_each_pair's_order": {"agree": 0, "disagree": 0, "too_close_to_tell": 3}}, "r²SCAN against r²SCAN+rVV10": {"on_each_member's_sign": {"agree": 3, "disagree": 0}, "on_each_pair's_order": {"agree": 0, "disagree": 0, "too_close_to_tell": 3}, "mean_difference": 0.0, "mean_absolute_difference_as_percent_of_the_mean_size": 0.4, "mean_absolute_difference_in_changes_between_members_as_percent_of_their_mean_size": null}, "rev-vdW-DF2 against r²SCAN+rVV10": {"on_each_member's_sign": {"agree": 3, "disagree": 0}, "on_each_pair's_order": {"agree": 0, "disagree": 0, "too_close_to_tell": 3}, "mean_difference": 0.07, "mean_absolute_difference_as_percent_of_the_mean_size": 3.8, "mean_absolute_difference_in_changes_between_members_as_percent_of_their_mean_size": null}, "PBE0-D3(BJ) against r²SCAN+rVV10": {"on_each_member's_sign": {"agree": 3, "disagree": 0}, "on_each_pair's_order": {"agree": 0, "disagree": 0, "too_close_to_tell": 3}, "mean_difference": -0.0233, "mean_absolute_difference_as_percent_of_the_mean_size": 1.3, "mean_absolute_difference_in_changes_between_members_as_percent_of_their_mean_size": null}}}, {"quantity": "the lowest energy of reaction, in eV", "methods_and_checks": ["Plane-wave PAW DFT in VASP 6.6.1, at Γ, in periodic amorphous cells with no surface, which a learned potential quenched or annealed and DFT relaxed. The learned potential PET-MAD searched the bonds, and r²SCAN+rVV10 repeated a few. The other methods are single points at its structures. A molecule H–Y splits across a bond M–X, to give M–Y and X–H. It reacts, with no second one to help it, and energies have no zero-point term. A top is a path's highest saddle, and its barrier counts from the lowest minimum found before it, inside the film. A lowest value is among the few bonds that DFT repeated, and a typical one is a mean over about three near the potential's median. Energies over the free gas include the strain of making room in a cell of fixed volume, which a surface would spare, and which can outweigh the bonds' own energies in a dense film or for a large molecule. At a metal, Y usually ends among several cations, of which M is only one and needn't be the nearest, so a film's different bonds can give much the same products. In a silicate X may have no second Si, so that the reaction there cuts no bridge between two Si. These reactions missed our thin check against measurements: the lowest energies of reaction were about 1.1 eV (530%) too low, the measured ones lay between our lowest and typical ones, and one of three orders was wrong. In small molecules all four functionals put such tops about 0.2 eV (15%) under CCSD(T)'s, so their agreement doesn't bound the error. A typical value is also unsure by about 0.2 eV (11 to 27%), from the choice of bonds. In films with a metal, a harder search moved values by up to 0.4 eV (about half their size), and a large molecule's typical ones by far more."], "members": [{"member": "Si–C", "r²SCAN+rVV10": -2.11, "r²SCAN": -2.05, "rev-vdW-DF2": -1.68, "PBE0-D3(BJ)": -2.35}, {"member": "Si–N", "r²SCAN+rVV10": -0.27, "r²SCAN": -0.17, "rev-vdW-DF2": -0.13, "PBE0-D3(BJ)": -0.31}, {"member": "Si–O", "r²SCAN+rVV10": 0.03, "r²SCAN": 0.11, "rev-vdW-DF2": 0.19, "PBE0-D3(BJ)": -0.18}], "agreement": {"margin": 0.1, "all methods": {"on_each_member's_sign": {"agree": 2, "disagree": 1}, "on_each_pair's_order": {"agree": 3, "disagree": 0}}, "r²SCAN against r²SCAN+rVV10": {"on_each_member's_sign": {"agree": 2, "disagree": 0, "too_close_to_tell": 1}, "on_each_pair's_order": {"agree": 3, "disagree": 0}, "mean_difference": 0.08, "mean_absolute_difference_as_percent_of_the_mean_size": 10.0, "mean_absolute_difference_in_changes_between_members_as_percent_of_their_mean_size": 1.9}, "rev-vdW-DF2 against r²SCAN+rVV10": {"on_each_member's_sign": {"agree": 2, "disagree": 0, "too_close_to_tell": 1}, "on_each_pair's_order": {"agree": 3, "disagree": 0}, "mean_difference": 0.243, "mean_absolute_difference_as_percent_of_the_mean_size": 30.3, "mean_absolute_difference_in_changes_between_members_as_percent_of_their_mean_size": 13.6}, "PBE0-D3(BJ) against r²SCAN+rVV10": {"on_each_member's_sign": {"agree": 2, "disagree": 0, "too_close_to_tell": 1}, "on_each_pair's_order": {"agree": 3, "disagree": 0}, "mean_difference": -0.163, "mean_absolute_difference_as_percent_of_the_mean_size": 20.3, "mean_absolute_difference_in_changes_between_members_as_percent_of_their_mean_size": 9.3}}}, {"quantity": "a typical top over the free gas, in eV", "methods_and_checks": ["Plane-wave PAW DFT in VASP 6.6.1, at Γ, in periodic amorphous cells with no surface, which a learned potential quenched or annealed and DFT relaxed. The learned potential PET-MAD searched the bonds, and r²SCAN+rVV10 repeated a few. The other methods are single points at its structures. A molecule H–Y splits across a bond M–X, to give M–Y and X–H. It reacts, with no second one to help it, and energies have no zero-point term. A top is a path's highest saddle, and its barrier counts from the lowest minimum found before it, inside the film. A lowest value is among the few bonds that DFT repeated, and a typical one is a mean over about three near the potential's median. Energies over the free gas include the strain of making room in a cell of fixed volume, which a surface would spare, and which can outweigh the bonds' own energies in a dense film or for a large molecule. At a metal, Y usually ends among several cations, of which M is only one and needn't be the nearest, so a film's different bonds can give much the same products. In a silicate X may have no second Si, so that the reaction there cuts no bridge between two Si. These reactions missed our thin check against measurements: the lowest energies of reaction were about 1.1 eV (530%) too low, the measured ones lay between our lowest and typical ones, and one of three orders was wrong. In small molecules all four functionals put such tops about 0.2 eV (15%) under CCSD(T)'s, so their agreement doesn't bound the error. A typical value is also unsure by about 0.2 eV (11 to 27%), from the choice of bonds. In films with a metal, a harder search moved values by up to 0.4 eV (about half their size), and a large molecule's typical ones by far more."], "members": [{"member": "Si–C", "note": "It's over 3 bonds.", "r²SCAN+rVV10": 3.04, "r²SCAN": 3.14, "rev-vdW-DF2": 3.05, "PBE0-D3(BJ)": 2.99}, {"member": "Si–N", "note": "It's over 3 bonds. M and X stay bonded at 3 of them. A doubt at one of them: The path's own end is only 0.12 eV under its top, so the way on to the products' lowest form may pass higher.", "r²SCAN+rVV10": 2.62, "r²SCAN": 2.72, "rev-vdW-DF2": 2.57, "PBE0-D3(BJ)": 2.51}, {"member": "Si–O", "note": "It's over 3 bonds. M and X stay bonded at 2 of them.", "r²SCAN+rVV10": 2.8, "r²SCAN": 2.91, "rev-vdW-DF2": 2.75, "PBE0-D3(BJ)": 2.71}], "agreement": {"margin": 0.1, "all methods": {"on_each_member's_sign": {"agree": 3, "disagree": 0}, "on_each_pair's_order": {"agree": 3, "disagree": 0}}, "r²SCAN against r²SCAN+rVV10": {"on_each_member's_sign": {"agree": 3, "disagree": 0}, "on_each_pair's_order": {"agree": 3, "disagree": 0}, "mean_difference": 0.103, "mean_absolute_difference_as_percent_of_the_mean_size": 3.7, "mean_absolute_difference_in_changes_between_members_as_percent_of_their_mean_size": 2.4}, "rev-vdW-DF2 against r²SCAN+rVV10": {"on_each_member's_sign": {"agree": 3, "disagree": 0}, "on_each_pair's_order": {"agree": 3, "disagree": 0}, "mean_difference": -0.03, "mean_absolute_difference_as_percent_of_the_mean_size": 1.3, "mean_absolute_difference_in_changes_between_members_as_percent_of_their_mean_size": 14.3}, "PBE0-D3(BJ) against r²SCAN+rVV10": {"on_each_member's_sign": {"agree": 3, "disagree": 0}, "on_each_pair's_order": {"agree": 3, "disagree": 0}, "mean_difference": -0.0833, "mean_absolute_difference_as_percent_of_the_mean_size": 3.0, "mean_absolute_difference_in_changes_between_members_as_percent_of_their_mean_size": 14.3}}}, {"quantity": "a typical barrier, in eV", "methods_and_checks": ["Plane-wave PAW DFT in VASP 6.6.1, at Γ, in periodic amorphous cells with no surface, which a learned potential quenched or annealed and DFT relaxed. The learned potential PET-MAD searched the bonds, and r²SCAN+rVV10 repeated a few. The other methods are single points at its structures. A molecule H–Y splits across a bond M–X, to give M–Y and X–H. It reacts, with no second one to help it, and energies have no zero-point term. A top is a path's highest saddle, and its barrier counts from the lowest minimum found before it, inside the film. A lowest value is among the few bonds that DFT repeated, and a typical one is a mean over about three near the potential's median. Energies over the free gas include the strain of making room in a cell of fixed volume, which a surface would spare, and which can outweigh the bonds' own energies in a dense film or for a large molecule. At a metal, Y usually ends among several cations, of which M is only one and needn't be the nearest, so a film's different bonds can give much the same products. In a silicate X may have no second Si, so that the reaction there cuts no bridge between two Si. These reactions missed our thin check against measurements: the lowest energies of reaction were about 1.1 eV (530%) too low, the measured ones lay between our lowest and typical ones, and one of three orders was wrong. In small molecules all four functionals put such tops about 0.2 eV (15%) under CCSD(T)'s, so their agreement doesn't bound the error. A typical value is also unsure by about 0.2 eV (11 to 27%), from the choice of bonds. In films with a metal, a harder search moved values by up to 0.4 eV (about half their size), and a large molecule's typical ones by far more."], "members": [{"member": "Si–C", "note": "It's over 3 bonds.", "r²SCAN+rVV10": 2.85, "r²SCAN": 2.85, "rev-vdW-DF2": 2.86, "PBE0-D3(BJ)": 2.83}, {"member": "Si–N", "note": "It's over 3 bonds. M and X stay bonded at 3 of them. A doubt at one of them: The path's own end is only 0.12 eV under its top, so the way on to the products' lowest form may pass higher.", "r²SCAN+rVV10": 2.17, "r²SCAN": 2.17, "rev-vdW-DF2": 2.11, "PBE0-D3(BJ)": 2.12}, {"member": "Si–O", "note": "It's over 3 bonds. M and X stay bonded at 2 of them.", "r²SCAN+rVV10": 2.8, "r²SCAN": 2.82, "rev-vdW-DF2": 2.73, "PBE0-D3(BJ)": 2.75}], "agreement": {"margin": 0.1, "all methods": {"on_each_member's_sign": {"agree": 3, "disagree": 0}, "on_each_pair's_order": {"agree": 2, "disagree": 0, "too_close_to_tell": 1}}, "r²SCAN against r²SCAN+rVV10": {"on_each_member's_sign": {"agree": 3, "disagree": 0}, "on_each_pair's_order": {"agree": 2, "disagree": 0, "too_close_to_tell": 1}, "mean_difference": 0.00667, "mean_absolute_difference_as_percent_of_the_mean_size": 0.3, "mean_absolute_difference_in_changes_between_members_as_percent_of_their_mean_size": 2.9}, "rev-vdW-DF2 against r²SCAN+rVV10": {"on_each_member's_sign": {"agree": 3, "disagree": 0}, "on_each_pair's_order": {"agree": 2, "disagree": 0, "too_close_to_tell": 1}, "mean_difference": -0.04, "mean_absolute_difference_as_percent_of_the_mean_size": 1.8, "mean_absolute_difference_in_changes_between_members_as_percent_of_their_mean_size": 11.8}, "PBE0-D3(BJ) against r²SCAN+rVV10": {"on_each_member's_sign": {"agree": 3, "disagree": 0}, "on_each_pair's_order": {"agree": 2, "disagree": 0, "too_close_to_tell": 1}, "mean_difference": -0.04, "mean_absolute_difference_as_percent_of_the_mean_size": 1.5, "mean_absolute_difference_in_changes_between_members_as_percent_of_their_mean_size": 4.4}}}, {"quantity": "a typical energy of reaction, in eV", "methods_and_checks": ["Plane-wave PAW DFT in VASP 6.6.1, at Γ, in periodic amorphous cells with no surface, which a learned potential quenched or annealed and DFT relaxed. The learned potential PET-MAD searched the bonds, and r²SCAN+rVV10 repeated a few. The other methods are single points at its structures. A molecule H–Y splits across a bond M–X, to give M–Y and X–H. It reacts, with no second one to help it, and energies have no zero-point term. A top is a path's highest saddle, and its barrier counts from the lowest minimum found before it, inside the film. A lowest value is among the few bonds that DFT repeated, and a typical one is a mean over about three near the potential's median. Energies over the free gas include the strain of making room in a cell of fixed volume, which a surface would spare, and which can outweigh the bonds' own energies in a dense film or for a large molecule. At a metal, Y usually ends among several cations, of which M is only one and needn't be the nearest, so a film's different bonds can give much the same products. In a silicate X may have no second Si, so that the reaction there cuts no bridge between two Si. These reactions missed our thin check against measurements: the lowest energies of reaction were about 1.1 eV (530%) too low, the measured ones lay between our lowest and typical ones, and one of three orders was wrong. In small molecules all four functionals put such tops about 0.2 eV (15%) under CCSD(T)'s, so their agreement doesn't bound the error. A typical value is also unsure by about 0.2 eV (11 to 27%), from the choice of bonds. In films with a metal, a harder search moved values by up to 0.4 eV (about half their size), and a large molecule's typical ones by far more."], "members": [{"member": "Si–C", "note": "It's over 3 bonds.", "r²SCAN+rVV10": 1.16, "r²SCAN": 1.25, "rev-vdW-DF2": 1.2, "PBE0-D3(BJ)": 1.1}, {"member": "Si–N", "note": "It's over 3 bonds. M and X stay bonded at 3 of them.", "r²SCAN+rVV10": 1.74, "r²SCAN": 1.84, "rev-vdW-DF2": 1.71, "PBE0-D3(BJ)": 1.59}, {"member": "Si–O", "note": "It's over 3 bonds. M and X stay bonded at 2 of them.", "r²SCAN+rVV10": 1.99, "r²SCAN": 2.09, "rev-vdW-DF2": 1.97, "PBE0-D3(BJ)": 1.84}], "agreement": {"margin": 0.1, "all methods": {"on_each_member's_sign": {"agree": 3, "disagree": 0}, "on_each_pair's_order": {"agree": 3, "disagree": 0}}, "r²SCAN against r²SCAN+rVV10": {"on_each_member's_sign": {"agree": 3, "disagree": 0}, "on_each_pair's_order": {"agree": 3, "disagree": 0}, "mean_difference": 0.0967, "mean_absolute_difference_as_percent_of_the_mean_size": 5.9, "mean_absolute_difference_in_changes_between_members_as_percent_of_their_mean_size": 1.2}, "rev-vdW-DF2 against r²SCAN+rVV10": {"on_each_member's_sign": {"agree": 3, "disagree": 0}, "on_each_pair's_order": {"agree": 3, "disagree": 0}, "mean_difference": -0.00333, "mean_absolute_difference_as_percent_of_the_mean_size": 1.8, "mean_absolute_difference_in_changes_between_members_as_percent_of_their_mean_size": 8.4}, "PBE0-D3(BJ) against r²SCAN+rVV10": {"on_each_member's_sign": {"agree": 3, "disagree": 0}, "on_each_pair's_order": {"agree": 3, "disagree": 0}, "mean_difference": -0.12, "mean_absolute_difference_as_percent_of_the_mean_size": 7.4, "mean_absolute_difference_in_changes_between_members_as_percent_of_their_mean_size": 10.8}}}]}